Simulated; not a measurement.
{"formula": "C24H28N4O14", "space_group": "P1", "property": "Bader charges", "method": {"name": "r²SCAN+rVV10, with Bader's analysis of the density", "program": "our DFT code", "known_error": "In our tests on over 100 crystals, our DFT code's and VASP's mean charges of an element differed by 0.01 e in the median, and by about 0.3 e at most, in perchlorates, where our DFT code's match a calculation with all the electrons."}, "notes": ["Sites are numbered by element in the order of the structure's list, and are given only where an element's atoms differ by 0.05 e or more.", "A Bader charge is not an oxidation state: in a salt it's usually smaller, and in an alloy it also counts how the atoms share the space.", "Our own script averages the atoms' charges, and gives any maximum of the density on a bond between two like atoms of a non-metal or metalloid to those atoms."], "caution": "The crystal's structure or ground state is in some doubt; see the notes after the results.", "values": {"mean_charges_e": {"C": 0.58, "H": 0.3, "O": -1.21, "N": -1.36}, "charges_of_unlike_sites_e": {"C1": 0.63, "C2": -0.02, "C3": 0.42, "C4": 0.01, "C5": 0.68, "C6": 0.54, "C7": 0.82, "C8": 0.04, "C9": -0.02, "C10": 0.56, "C11": 0.52, "C12": 0.39, "C13": 0.51, "C14": 0.02, "C15": 1.48, "C16": 0.57, "C17": 1.56, "C18": 1.54, "C19": 0.53, "C20": 1.55, "C21": -0.01, "C22": 0.52, "C23": 0.54, "C24": 0.54, "H1": 0.05, "H2": 0.5, "H3": 0.6, "H4": 0.04, "H5": 0.12, "H6": 0.09, "H7": 0.16, "H8": 0.1, "H9": 0.12, "H10": 0.5, "H11": 0.64, "H12": 0.63, "H13": 0.11, "H14": 0.12, "H15": 0.02, "H16": 0.16, "H17": 0.52, "H18": 0.05, "H19": 0.04, "H20": 0.62, "H21": 0.62, "H22": 0.51, "H23": 0.07, "H24": 0.1, "H25": 0.16, "H26": 0.58, "H27": 0.61, "H28": 0.64, "O1": -1.23, "O2": -1.17, "O3": -1.17, "O4": -1.23, "O5": -1.25, "O6": -1.27, "O7": -1.26, "O8": -1.13, "O9": -1.2, "O10": -1.27, "O11": -1.12, "O12": -1.19, "O13": -1.26, "O14": -1.26}, "mean_basin_volumes_Å3": {"C": 7.8, "H": 4.2, "O": 16.1, "N": 14.7}}, "structure": {"cell": {"a": 5.042, "b": 7.052, "c": 17.073, "alpha": 94.23, "beta": 94.13, "gamma": 96.7}, "sites": [["C", "1a", 0, 0, 0], ["C", "1a", 0.0061, 0.5248, 0.9023], ["C", "1a", 0.0138, 0.9219, 0.1298], ["C", "1a", 0.0489, 0.5236, 0.9833], ["C", "1a", 0.1478, 0.0363, 0.0701], ["C", "1a", 0.1808, 0.4296, 0.3499], ["C", "1a", 0.1953, 0.2346, 0.4689], ["C", "1a", 0.2698, 0.777, 0.5582], ["C", "1a", 0.3129, 0.7876, 0.6396], ["C", "1a", 0.332, 0.3011, 0.5398], ["C", "1a", 0.3447, 0.506, 0.2853], ["C", "1a", 0.3477, 0.3214, 0.4052], ["C", "1a", 0.4629, 0.8669, 0.5156], ["C", "1a", 0.5487, 0.8867, 0.6769], ["C", "1a", 0.5666, 0.4217, 0.5261], ["C", "1a", 0.5815, 0.3387, 0.9097], ["C", "1a", 0.6135, 0.9004, 0.7636], ["C", "1a", 0.7008, 0.4269, 0.7782], ["C", "1a", 0.734, 0.9752, 0.6311], ["C", "1a", 0.7583, 0.8803, 0.0121], ["C", "1a", 0.7672, 0.4317, 0.8645], ["C", "1a", 0.7753, 0.905, 0.2529], ["C", "1a", 0.8529, 0.4273, 0.0235], ["C", "1a", 0.9517, 0.0355, 0.2046], ["H", "1a", 0.0175, 0.3229, 0.3228], ["H", "1a", 0.0941, 0.4321, 0.7529], ["H", "1a", 0.0541, 0.4395, 0.2041], ["H", "1a", 0.1446, 0.0848, 0.2381], ["H", "1a", 0.1286, 0.8064, 0.147], ["H", "1a", 0.1565, 0.5992, 0.8695], ["H", "1a", 0.0915, 0.6963, 0.5283], ["H", "1a", 0.1636, 0.7161, 0.6736], ["H", "1a", 0.2309, 0.5973, 0.0143], ["H", "1a", 0.2189, 0.8912, 0.7877], ["H", "1a", 0.3712, 0.3269, 0.6553], ["H", "1a", 0.4513, 0.2213, 0.0413], ["H", "1a", 0.4323, 0.2099, 0.3701], ["H", "1a", 0.3943, 0.2629, 0.8828], ["H", "1a", 0.4764, 0.4005, 0.2663], ["H", "1a", 0.4441, 0.863, 0.4518], ["H", "1a", 0.4553, 0.8886, 0.8687], ["H", "1a", 0.4702, 0.6372, 0.309], ["H", "1a", 0.5987, 0.8406, 0.2151], ["H", "1a", 0.6563, 0.166, 0.1612], ["H", "1a", 0.8209, 0.0358, 0.361], ["H", "1a", 0.8571, 0.4416, 0.6725], ["H", "1a", 0.8881, 0.7893, 0.2708], ["H", "1a", 0.8782, 0.4211, 0.0867], ["H", "1a", 0.9201, 0.0577, 0.6551], ["H", "1a", 0.8308, 0.0356, 0.5164], ["H", "1a", 0.9047, 0.5328, 0.4089], ["H", "1a", 0.9446, 0.0013, 0.886], ["O", "1a", 0.0574, 0.071, 0.9314], ["O", "1a", 0.0725, 0.5832, 0.3893], ["O", "1a", 0.1803, 0.5532, 0.2202], ["O", "1a", 0.2648, 0.2476, 0.6112], ["O", "1a", 0.372, 0.151, 0.0892], ["O", "1a", 0.4616, 0.4119, 0.7509], ["O", "1a", 0.5651, 0.8226, 0.9654], ["O", "1a", 0.5715, 0.4454, 0.4469], ["O", "1a", 0.6793, 1.0041, 0.318], ["O", "1a", 0.7501, 0.5018, 0.5728], ["O", "1a", 0.765, 0.8326, 0.0879], ["O", "1a", 0.8352, 0.2028, 0.1875], ["O", "1a", 0.853, 0.9216, 0.7907], ["O", "1a", 0.9826, 0.1161, 0.4532], ["N", "1a", 0.4117, 0.8897, 0.8092], ["N", "1a", 0.6244, 0.3354, 0.9874], ["N", "1a", 0.6866, 0.9636, 0.5529], ["N", "1a", 0.9018, 0.4377, 0.7319]], "relaxed_in": "r²SCAN+rVV10", "starting_structure": "a measured one from the Crystallography Open Database"}, "ground_state": {"method": "r²SCAN+rVV10", "program": "our DFT code", "energy_above_hull_meV_per_atom": 219, "magnetic_order": "none"}, "notes_on_the_results": {"notes": ["The remaining notes are on the crystal's structure and ground state.", "In our tests on crystals of molecules, so narrow a gap in r²SCAN+rVV10 was typically 25 to 40% narrower than HSE06's, which may itself be too narrow."]}, "run_times": {"this_property": ["Our DFT code, r²SCAN+rVV10 single point with Bader charges (70 atoms, 80 k-points): 1.8 min on 16 vCPUs (Intel Xeon)."]}}